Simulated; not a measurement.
{"formula": "BaY2ZnS5", "space_group": "I4/mcm", "property": "refractive index and optical absorption", "method": {"name": "r²SCAN by independent particles, moved to HSE06's gap, without excitons, local fields, phonons or spin–orbit coupling", "program": "dft", "known_error": "In our tests on 54 crystals with direct gaps over 1.2 eV, it missed the refractive index measured below the gap by 3% on average, while Abbe numbers were about a quarter too high, and absorption near the edge was often only half the measured."}, "notes": ["The onsets share the error of HSE06's gap. In our tests on 150 semiconductors to which it gave 1 to 4 eV, HSE06 missed the measured gap by 0.3 eV on average, and was up to about 1 eV too narrow in ionic ones.", "Coordinates of k are in the reciprocal axes of the conventional cell.", "The remaining notes are on the crystal's structure and ground state.", "The gap in r²SCAN is typically 20 to 30% too narrow, by our tests."], "values": {"refractive_index_at_long_wavelengths": 2.49, "electronic_permittivity": 6.19, "refractive_index_at_589_nm": 2.63, "refractive_index_at_589_nm_by_polarisation": {"across c": 2.64, "along c": 2.61}, "birefringence_at_long_wavelengths": 0.019, "birefringence_at_589_nm": 0.036, "abbe_number": null, "onset_of_direct_absorption_at_1_per_μm_eV": 2.91, "onset_above_band_gap_eV": 0.86, "onset_of_direct_absorption_at_10_per_μm_eV": 3.51, "direct_absorption_at_589_nm_per_μm": 0, "efficiency_of_an_ideal_solar_cell_0.5_μm_thick_by_direct_absorption_percent": 4.9}, "structure": {"cell": {"a": 7.705, "c": 13.502}, "sites": [["Ba", "4a", 0, 0, 0.25], ["Y", "8h", 0.1617, 0.6617, 0], ["Zn", "4b", 0, 0.5, 0.25], ["S", "4c", 0, 0, 0], ["S", "16l", 0.1486, 0.6486, 0.3694]], "relaxed_in": "r²SCAN", "starting_structure": "a guess, made by putting other elements into another crystal's structure, and relaxing or resizing it with learned potentials"}, "ground_state": {"method": "r²SCAN", "program": "dft", "energy_above_hull_meV_per_atom": 83, "magnetic_order": "none"}, "notes_on_the_results": {"notes": ["Every transition is moved up by 0.55 eV, which makes the least direct gap 2.05 eV, as in HSE06. That is also its band gap.", "The transition across r²SCAN's least direct gap, at the zone-boundary point k = (0, 0, 1), is forbidden or nearly so: its Kane energy 2|p|²/m is under 0.01 eV. The first transition at that point whose mean Kane energy is 1 eV or more lies 1.27 eV higher.", "Direct absorption that is under 1 per μm, but can still matter in a thick piece, begins at the least direct gap of 2.05 eV.", "Some polarisation reaches 1 per μm at 2.84 eV, and at 3.25 eV all of them do, a spread of 0.41 eV. By axis, it is first reached at 2.84 eV across c and 3.25 eV along c. In between, the strongest absorption falls back to 1.2 per μm, at 3.13 eV.", "Up to 9 eV, the mean ε₂, smoothed by 0.1 eV, has peaks of 1.7 at 3.6 eV and 11 at 5.5 eV.", "The mean index rises by 0.1281 from 656 to 486 nm, for an Abbe number of 12.7, which doesn't count, since the crystal absorbs at or near those wavelengths.", "Sunlight (AM1.5G) offers 13.4 mA/cm² above the band gap of 2.05 eV, of which a film 500 nm thick on a mirror, with no reflection at its front, absorbs 3.1. With only the radiative loss of a perfect absorber with that gap, a film's efficiency would be 4.9%."]}, "run_times": {"this_property": ["HSE06 single point with band energies (18 atoms, 3×3×3 k-mesh, bands at 2 k-points): 24 s on 16 vCPUs (AMD EPYC).", "r²SCAN single point with independent-particle optics (18 atoms, 75 k-points, 179 bands, k·p interpolation between the k-points): 79 s on 4 vCPUs (AMD EPYC).", "r²SCAN single point with independent-particle optics (18 atoms, 75 k-points, 1 k-point for the optics, 61 empty bands): 24 s on 4 vCPUs (AMD EPYC).", "Together these used 13 vCPU-minutes."]}}